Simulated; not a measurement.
{"material": "amorphous Si₉₅Ti₅ oxide", "family": "silicate glasses and oxynitrides", "design": {"base": "Si", "second": "Ti", "second_percent": 5, "third": null, "third_percent": 0, "fourth": null, "fourth_percent": 0, "nitrogen": 0}, "nominal_atomic_percent": {"O": 66.67, "Si": 31.67, "Ti": 1.67}, "method": "One cell of this glass, which learned potentials quenched from the melt and DFT then relaxed. One cell's values scatter about the glass's. Springs kept the hot anions from pairing. So fast a quench leaves more disorder than a real glass has, and the composition may really crystallise or unmix. VASP then calculated the cells in r²SCAN+rVV10 at one k-point, without spin. A cell counts as relaxed if no force is over 0.15 eV/Å. A learned potential proposes how the ions follow a strain or a field, and directions in which it slides are pinned. That can leave one cell's modulus a fifth too high. The moduli are Voigt's averages, an upper bound. Neighbours are counted within 1.32 times the cation's usual distance to its three nearest anions, and their means are over the cations. The mean bond length averages each kind of bond's median. The formation energy is from the elements' crystals and molecules, whose runs had their own cutoff and k-meshes, with no correction. The electrons' responses are plain r²SCAN's. The spectrum is of independent electrons on a finer mesh, with the empty bands raised by HSE06's shift. Tauc's line is fitted where α is 30,000 to 100,000 per cm, and no gap is given where it ends well below the cells' lowest transitions. The index is at 633 nm, from ε∞ in a finite field, with that spectrum's dispersion.", "check_against_measurements": {"summary": "Against measurements on dense films and bulk glasses of oxides and oxynitrides, this method's mean error, and its root-mean-square error in a change, were: density 1% low and 5% (45 cases); Young's modulus 18% low and 21% (29 cases); index 1% high and 3% (34 cases); dielectric constant κ 3% low and 37% (76 cases); Tauc gap 13% low and 23% (31 cases, and 1 with no value). Over amorphous materials of all sorts, they were 1% high and 2% for 50 bond lengths, and 1% high and 13% for 53 coordination numbers. No formation energy or thermal conductivity was compared.", "properties": {"density": {"bar": "met", "least_change_taken_as_resolved": "12%"}, "Young's modulus": {"bar": "missed, with an error in a change of 21% (23% among films), against a bar of 11% and 64% for predicting no change", "least_change_taken_as_resolved": "26%"}, "refractive index": {"bar": "missed, with an error in a change of 4.1% among films, against a bar of 3.5% and 19% for predicting no change", "least_change_taken_as_resolved": "7%"}, "dielectric constant κ": {"bar": "missed, with an error in a change of 37% (45% among films), against a bar of 15% and 90% for predicting no change", "least_change_taken_as_resolved": "57%"}, "Tauc gap": {"bar": "missed, with an error in a change of 23%, against a bar of 9% and 39% for predicting no change", "least_change_taken_as_resolved": "26%"}, "mean bond length": {"bar": "missed, with an error in a change of 2.7% among films, against a bar of 2% and 22% for predicting no change", "least_change_taken_as_resolved": "4%"}, "mean coordination number": {"bar": "missed, with an error in a change of 13% (15% among films), against a bar of 10% and 69% for predicting no change", "least_change_taken_as_resolved": "17%"}}}, "atoms_in_the_cell": {"O": 66, "Si": 31, "Ti": 2}, "density_g_per_cm3": 2.187, "youngs_modulus_gpa": 61.237, "mean_coordination": 4.0, "mean_bond_length_angstrom": 1.634, "formation_energy_ev_per_atom": -2.987, "static_dielectric_constant": 3.872, "refractive_index": 1.474, "bulk_modulus_gpa": 30.833, "shear_modulus_gpa": 26.192, "electronic_dielectric_constant": 2.146, "hse06_gap_between_levels_at_gamma_ev": 6.069, "failures": [], "structure_from_the_learned_potential": {"cubic_cell_side_angstrom": 11.541, "positions_angstrom": {"O": [[2.27, 6.821, 3.607], [7.838, 2.15, 0.58], [8.765, 9.57, 3.639], [10.595, 7.267, 10.146], [8.269, 11.059, 11.002], [0.383, 7.808, 5.181], [4.808, 0.875, 4.936], [2.427, 5.887, 0.557], [9.08, 0.656, 4.442], [10.137, 1.181, 11.457], [6.479, 5.957, 6.987], [6.973, 4.399, 11.065], [7.943, 8.424, 10.392], [10.389, 5.128, 3.367], [1.691, 3.895, 7.971], [9.434, 3.621, 10.682], [1.78, 9.303, 3.349], [2.644, 5.934, 9.356], [10.664, 6.605, 1.166], [3.841, 11.0, 9.155], [10.515, 5.675, 5.979], [0.889, 2.807, 3.224], [5.515, 3.258, 3.496], [4.48, 4.882, 10.942], [5.733, 4.178, 8.728], [6.021, 7.855, 0.496], [10.584, 7.708, 7.476], [7.942, 3.032, 4.242], [11.494, 3.211, 0.714], [3.067, 1.056, 11.321], [2.189, 3.683, 10.537], [4.253, 10.371, 3.438], [1.382, 6.355, 7.105], [8.542, 0.024, 1.94], [0.854, 8.462, 0.085], [5.633, 9.199, 9.805], [5.896, 3.61, 6.085], [3.873, 5.156, 7.12], [8.708, 4.701, 1.428], [2.884, 2.832, 4.954], [2.91, 4.358, 2.92], [0.918, 0.939, 1.523], [1.501, 10.819, 10.342], [8.693, 7.042, 2.756], [9.884, 9.642, 9.294], [6.162, 6.562, 9.78], [9.888, 9.093, 0.365], [6.736, 5.431, 4.448], [10.084, 2.14, 2.64], [3.884, 8.323, 1.969], [2.267, 1.508, 8.919], [2.734, 10.613, 1.329], [2.854, 8.621, 5.562], [3.411, 1.431, 2.36], [5.103, 7.404, 5.456], [7.723, 7.69, 5.171], [6.744, 11.129, 3.861], [10.328, 3.112, 5.087], [5.229, 9.971, 5.802], [0.018, 2.57, 9.62], [4.164, 8.655, 7.759], [4.982, 6.15, 2.25], [0.975, 4.686, 4.889], [6.448, 8.34, 2.992], [0.827, 8.768, 8.98], [3.115, 8.734, 10.221]], "Si": [[3.137, 9.663, 2.539], [8.223, 3.715, 0.218], [10.686, 2.643, 10.956], [9.603, 5.852, 2.156], [2.412, 5.353, 7.847], [1.57, 9.192, 10.356], [2.508, 0.675, 1.254], [1.916, 3.719, 4.029], [2.687, 0.315, 9.921], [6.538, 6.643, 5.524], [6.42, 7.983, 10.492], [4.345, 8.655, 6.157], [11.519, 6.87, 6.455], [10.812, 8.344, 8.926], [10.887, 7.815, 0.121], [4.176, 9.408, 9.19], [2.897, 5.125, 10.752], [8.674, 0.734, 0.496], [1.795, 8.109, 4.457], [0.052, 2.235, 2.007], [5.294, 10.944, 4.52], [5.408, 7.68, 1.947], [10.892, 4.619, 4.82], [5.849, 5.009, 10.121], [8.969, 9.634, 10.656], [1.557, 2.919, 9.251], [8.305, 11.122, 3.474], [7.952, 8.17, 3.626], [6.561, 3.819, 4.581], [9.353, 2.235, 4.111], [5.453, 4.699, 7.226]], "Ti": [[3.155, 6.011, 2.247], [4.153, 2.139, 3.854]]}}, "structure_relaxed_by_dft": {"cubic_cell_side_angstrom": 11.537, "positions_angstrom": {"O": [[2.274, 6.817, 3.609], [7.834, 2.147, 0.596], [8.77, 9.561, 3.646], [10.61, 7.264, 10.145], [8.272, 11.053, 11.004], [0.372, 7.817, 5.166], [4.822, 0.877, 4.947], [2.399, 5.911, 0.544], [9.07, 0.656, 4.446], [10.134, 1.188, 11.466], [6.476, 5.951, 6.984], [6.949, 4.377, 11.06], [7.957, 8.415, 10.383], [10.392, 5.112, 3.359], [1.685, 3.901, 7.962], [9.419, 3.622, 10.686], [1.782, 9.302, 3.337], [2.641, 5.942, 9.34], [10.666, 6.595, 1.171], [3.844, 10.988, 9.152], [10.503, 5.681, 5.97], [0.89, 2.788, 3.235], [5.508, 3.266, 3.478], [4.466, 4.904, 10.951], [5.694, 4.182, 8.723], [6.04, 7.848, 0.5], [10.586, 7.721, 7.472], [7.937, 3.037, 4.234], [11.489, 3.223, 0.723], [3.076, 1.064, 11.31], [2.188, 3.691, 10.527], [4.248, 10.37, 3.445], [1.372, 6.359, 7.088], [8.536, 0.017, 1.946], [0.864, 8.46, 0.101], [5.643, 9.19, 9.805], [5.884, 3.612, 6.072], [3.86, 5.171, 7.093], [8.689, 4.709, 1.428], [2.899, 2.845, 4.947], [2.89, 4.355, 2.889], [0.92, 0.942, 1.504], [1.511, 10.815, 10.345], [8.695, 7.035, 2.765], [9.898, 9.644, 9.3], [6.166, 6.555, 9.777], [9.891, 9.085, 0.373], [6.729, 5.434, 4.439], [10.079, 2.137, 2.638], [3.896, 8.325, 1.964], [2.264, 1.509, 8.911], [2.749, 10.611, 1.316], [2.848, 8.612, 5.561], [3.401, 1.425, 2.369], [5.097, 7.397, 5.451], [7.726, 7.683, 5.181], [6.74, 11.109, 3.858], [10.322, 3.109, 5.088], [5.224, 9.958, 5.807], [0.019, 2.577, 9.627], [4.16, 8.637, 7.764], [4.971, 6.137, 2.239], [0.977, 4.684, 4.882], [6.446, 8.324, 3.002], [0.847, 8.76, 8.987], [3.13, 8.725, 10.237]], "Si": [[3.144, 9.662, 2.532], [8.205, 3.714, 0.225], [10.678, 2.653, 10.961], [9.6, 5.845, 2.159], [2.404, 5.361, 7.83], [1.585, 9.186, 10.368], [2.511, 0.676, 1.246], [1.917, 3.717, 4.02], [2.693, 0.319, 9.912], [6.533, 6.64, 5.522], [6.434, 7.974, 10.489], [4.337, 8.642, 6.16], [11.505, 6.88, 6.441], [10.823, 8.346, 8.925], [10.895, 7.807, 0.131], [4.183, 9.395, 9.193], [2.884, 5.14, 10.744], [8.671, 0.732, 0.505], [1.791, 8.109, 4.448], [0.054, 2.232, 2.008], [5.293, 10.935, 4.528], [5.414, 7.666, 1.946], [10.887, 4.615, 4.819], [5.831, 5.005, 10.12], [8.977, 9.629, 10.657], [1.554, 2.923, 9.242], [8.305, 11.112, 3.48], [7.953, 8.161, 3.634], [6.553, 3.822, 4.569], [9.347, 2.235, 4.11], [5.436, 4.702, 7.216]], "Ti": [[3.143, 6.011, 2.233], [4.161, 2.129, 3.856]]}}, "run_times": ["melt and quench on the learned potential PET-MAD-S 1.6 (with VASP's single points, to correct its pressure), 6 runs (99 atoms): 4,328 to 8,093 s each on 4 vCPUs (AMD EPYC).", "r²SCAN+rVV10 relaxation in VASP, 6 runs (99 atoms): 255 to 538 s each on 16 vCPUs (AMD EPYC, Intel Xeon).", "r²SCAN response to a field in VASP, 4 runs (99 atoms): 989 to 1,604 s each on 16 vCPUs (AMD EPYC).", "r²SCAN+rVV10 force constants in VASP, 4 runs (99 atoms): 414 to 915 s each on 16 vCPUs (AMD EPYC, Intel Xeon).", "r²SCAN+rVV10 elastic constants in VASP, 6 runs (99 atoms): 635 to 1,643 s each on 16 vCPUs (AMD EPYC, Intel Xeon).", "HSE06 levels in VASP, 4 runs (99 atoms): 116 to 182 s each on 16 vCPUs (AMD EPYC, Intel Xeon).", "r²SCAN optical spectrum in VASP, 4 runs (99 atoms): 381 to 632 s each on 16 vCPUs (AMD EPYC, Intel Xeon).", "r²SCAN response to a field in VASP (again, by damped steps, as the Born charges had missed their sum rule), 3 runs (99 atoms): 912 to 2,859 s each on 16 vCPUs (AMD EPYC, Intel Xeon)."]}